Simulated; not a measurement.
{"property": "capture of carriers at a defect's level", "host": "α-quartz SiO₂", "formula": "SiO2", "space_group": "P3_221", "defect": "N on a site of O next to N on a site of O", "symbol": "N_O–N_O", "level": "(-1/-2)", "method": "Every value is calculated by DFT, and not measured, in our plane-wave PAW DFT code. Each is under its method's name: the screened hybrid HSE06; DD-r²SCAN, which is r²SCAN with a share of 1/ε∞ = 0.417 of unscreened exact exchange; the middle-range hybrid HISS; or plain r²SCAN, whose gap is too narrow. The cell has 144 sites, on r²SCAN's lattice, with one mean-value k-point and smooth cutoffs centred on 510 eV (HSE06 and HISS) and 540 eV (DD-r²SCAN and r²SCAN). Each charge's start came from a search of many sites, shapes and spins in r²SCAN and HSE06, on an earlier build. HSE06 relaxed those starts. To find two states that a downhill path joins, one charge's structure is then given the other charge and relaxed. Each method relaxed both states at those spins, and followed each along the line through the minima, with closed shells kept unpolarised. Lower electronic states were searched for at both minima's structures, and not at the other points. The points take a looser SCF tolerance than the default, which moved a test's energy by under 0.2 meV. Where the carrier leaves its orbital on the defect, the difference of the two curves is extended as a straight line. Levels have Kumagai and Oba's correction (Phys. Rev. B 89, 195205), and count from that method's own band edges. The ions beyond the cell are added, as a second vibration that a point charge displaces, to the relaxation energies, Huang–Rhys factors, light, barriers and cross-sections. Cross-sections follow Alkauskas, Yan and Van de Walle (Phys. Rev. B 90, 075202), on each method's anharmonic curves. All take HSE06's electron–phonon coupling with the bands within 26 meV of the edge, uncorrected for the cell's charge, and a point charge's Sommerfeld factor at HSE06's harmonic mean mass. That analysis is by our own code. There is no spin–orbit coupling, dispersion term, vibrational entropy or narrowing of the gap by vibrations.", "lab_check": {"result": "This kind missed most of the marks that were set before it was compared with measurements. Only its levels passed. The figures are HSE06's, mostly for Si, Ge and GaN, and no gate oxide or silicon nitride was checked.", "levels": "Passed in HSE06 and DD-r²SCAN, and missed in the other two. 55 of 57 were found, and missed by 0.13 eV on average (10% of the gap), and by up to 0.67. DD-r²SCAN's missed by 0.13, HISS's by 0.18 and r²SCAN's by 0.28. Differences within a host missed by 0.14 eV, which is 90% of their mean size, though those over 0.2 eV had the right sign in 93% of pairs. The only three in oxides (Ga₂O₃ and ZnO) were all about 0.4 eV too shallow (34 to 71% of their depth). HSE06's gaps of GaN and AlN are 8% too narrow, and the other hybrids' 5 to 16% too wide. Oxides' gaps may be further off.", "relaxation_energies": "Missed. 20 were too large by 0.17 eV on average (53% of the measured mean), as an offset and not a factor, and the other hybrids' were larger still. In GaN about 0.07 eV of that comes from how the measured ones are defined. Changes within a host were good to 28%, and those over 0.1 eV had the right sign in 96% of pairs. Ten phonon energies were 37% too low, largely as they leave out the ions beyond the cell.", "light": "Missed. All 16 energies were too low, by 0.45 eV on average (17%; DD-r²SCAN's missed by 12% and HISS's by 11%) and by up to 1.3 in ZnO, though changes over 0.2 eV within a host all had the right sign. Ten widths in GaN were within 11% on average, but their order was unreliable.", "cross_sections": "Missed badly. 30 of 44 got a value. The 16 that release under three times their relaxation energy were off by a median factor of 10, and by up to 10⁵. The other 14 were off by a median factor of about 6,000, and by up to 10¹⁰ or more, nearly all too low, as were all 7 at attractive centres.", "barriers": "Missed. The cross-sections' own had a value for only 11, which missed by 0.02 eV on average, or as much as their size. Of the 16 classical barriers on the curves, 8 were under 0.1 eV, and the rest were 0.12 to 2.3 eV. So a high barrier or a small cross-section here doesn't show that the real capture is slow."}, "known_error": "A random sample, of 69 levels of 25 defects, was repeated in HSE06 in a cell about twice as large, at one k-point. In gaps over 2 eV the levels moved by 0.3% of the gap on average, the relaxation energies by 1.5% of their mean and the barriers by 5% of theirs. In narrower gaps those were 1.3%, 7% and 27%, the last mostly in a few cases. Cross-sections typically moved under twofold, but at worst by over 10⁵ (in Ge). By the later, fuller set of those repeats, about one in nine distances between the minima, and one in seven Huang–Rhys factors, moved by 10% or more. Searching 26 crossings in all coordinates changed their barriers by about 20% of their mean, and lowered 5 by over 0.1 eV. In a small cell, VASP's HSE06 repeated 172 sums of the two relaxation energies to 0.3% of their mean in the wider gaps, and to 0.5% in the narrower. In one more it ended in another electronic state, and was 55% higher. A barrier that rests on an extended curve is rough. Searching 61 defects again, with three times the random moves, found a lower state at 7 of their 183 stable charges (4%).", "definitions": "Q is the mass-weighted distance along the straight line from the higher charge's minimum (x = 0) to the lower's (x = 1). A charge's relaxation energy is its energy at the other's structure above its own minimum. Its phonon energy is from the cell's curvature along Q about that minimum, and its Huang–Rhys factor counts the phonons in its relaxation. A barrier on the curves is the least classical energy at which the two states meet, with the carrier at its band's edge. Tunnelling or a crossing off the line can make a real activation energy far lower, and a repulsive centre's field adds to it. Marcus's is (released − λ)²/4λ, for the mean relaxation energy λ, where the two are within twofold. A capture is inverted if it releases more than the final charge's relaxation energy. Light's energies are vertical ones, between the level and that band's edge. They're given where they lie in the gap and both charges keep the carrier on the defect, and don't show that it glows. A width is at half height, for a Gaussian. It takes one vibration along the line for all those in the cell, and so is narrower than they would give wherever soft and stiff ones both take part. A cross-section is for direct capture by many phonons alone, into one final structure, and is the coefficient over √(3kT/m), with the density-of-states mass. It leaves out capture through excited or hydrogen-like states, other vibrations, Auger capture and light, so a real one can be far larger. The carrier is taken to be in its band, though many oxides trap holes by themselves. A host's atom between the sites, with an empty site beside it, has sometimes just swung aside by about 1 Å, with its bonds whole. A small v is a vacancy.", "notes_with_values_in_HSE06_unless_they_name_another_method": ["Some of these results are doubtful; see the notes after them."], "band_gap_eV": {"HSE06": 7.82, "DD-r²SCAN": 10.58, "HISS": 8.97, "r²SCAN": 6.61}, "level_above_valence_band_eV": {"HSE06": 5.31, "DD-r²SCAN": 7.15, "HISS": 6.04, "r²SCAN": 4.53}, "distance_between_the_minima_u½Å": {"HSE06": 2.27, "DD-r²SCAN": 1.94, "HISS": 1.98, "r²SCAN": 2.15}, "longest_move_of_an_atom_Å": {"HSE06": 0.24, "DD-r²SCAN": 0.17, "HISS": 0.18, "r²SCAN": 0.23}, "part_of_each_relaxation_energy_from_ions_beyond_the_cell_eV": 0.33, "states": [{"charge": -1, "net_spin_μB": 1, "structure_in_HSE06": "One N lies on a 2-fold site of O, with 2 Si at 1.63 to 1.64 Å. One N lies on a 2-fold site of O, with 2 Si at 1.67 Å. Those two atoms are 2.68 Å apart.", "relaxation_energy_eV": {"HSE06": 1.09, "DD-r²SCAN": 1.22, "HISS": 1.19, "r²SCAN": 1.03}, "phonon_energy_meV": {"HSE06": 35, "DD-r²SCAN": 44, "HISS": 43, "r²SCAN": 36}, "Huang_Rhys_factor": {"HSE06": 24.0, "DD-r²SCAN": 23.0, "HISS": 23.0, "r²SCAN": 22.0}}, {"charge": -2, "net_spin_μB": 0, "structure_in_HSE06": "One N lies on a 2-fold site of O, with 2 Si at 1.61 to 1.65 Å. One N lies on a 2-fold site of O, with 2 Si at 1.60 to 1.64 Å. Those two atoms are 2.88 Å apart.", "relaxation_energy_eV": {"HSE06": 1.19, "DD-r²SCAN": 1.32, "HISS": 1.3, "r²SCAN": 1.14}, "phonon_energy_meV": {"HSE06": 38, "DD-r²SCAN": 48, "HISS": 47, "r²SCAN": 39}, "Huang_Rhys_factor": {"HSE06": 25.0, "DD-r²SCAN": 23.0, "HISS": 23.0, "r²SCAN": 23.0}}], "electron_capture": {"reaction": "N_O–N_O(-1) + e⁻ → N_O–N_O(-2)", "centre": "repulsive", "energy_released_eV": {"HSE06": 2.51, "DD-r²SCAN": 3.43, "HISS": 2.94, "r²SCAN": 2.08}, "Marcus's_barrier_eV": {"HSE06": 0.41, "DD-r²SCAN": 0.92, "HISS": 0.58, "r²SCAN": 0.23}, "emitted_light_eV": {"HSE06": 1.32, "DD-r²SCAN": 2.11, "HISS": 1.64, "r²SCAN": 0.94}, "its_width_at_0_K_eV": {"HSE06": 0.64, "DD-r²SCAN": 0.69, "HISS": 0.69, "r²SCAN": 0.64}, "absorbed_light_that_frees_the_carrier_eV": {"HSE06": 3.59, "DD-r²SCAN": 4.65, "HISS": 4.12, "r²SCAN": 3.11}, "doubts_on_the_cross_section": "With the coupling at N_O–N_O(-1) instead, HSE06 gives 2.7e-24 cm². A point charge overstates the repulsion of so heavy or weakly screened a carrier.", "direct_multiphonon_cross_section_at_300_K_cm²": {"HSE06": 4.3e-23, "DD-r²SCAN": "under 1e-24", "HISS": 2.5e-24, "r²SCAN": 8e-22}, "in_HSE06": {"coupling_eV_per_u½Å": 0.012, "coupling_taken_at": "N_O–N_O(-2)", "Sommerfeld_factor_at_300_K": 3.5e-05, "coefficient_at_300_K_cm³_per_s": 7.1e-16, "cross_section_cm²": {"150 K": "under 1e-24", "450 K": 5.1e-22}, "its_activation_energy_near_300_K_eV": 0.16}}, "hole_capture": {"reaction": "N_O–N_O(-2) + h⁺ → N_O–N_O(-1)", "centre": "attractive", "energy_released_eV": {"HSE06": 5.31, "DD-r²SCAN": 7.15, "HISS": 6.04, "r²SCAN": 4.53}, "barrier_rests_on_an_extended_curve_in": "HSE06, DD-r²SCAN, HISS and r²SCAN", "barrier_on_the_curves_eV": {"HSE06": "over 2.5", "DD-r²SCAN": "over 2.5", "HISS": "over 2.5", "r²SCAN": "over 2.5"}, "Marcus's_barrier_eV": {"HSE06": "over 2.5", "DD-r²SCAN": "over 2.5", "HISS": "over 2.5", "r²SCAN": "over 2.5"}, "emitted_light_eV": {"HSE06": 4.23, "DD-r²SCAN": 5.93, "HISS": 4.85, "r²SCAN": 3.5}, "its_width_at_0_K_eV": {"HSE06": 0.6, "DD-r²SCAN": 0.65, "HISS": 0.64, "r²SCAN": 0.59}, "absorbed_light_that_frees_the_carrier_eV": {"HSE06": 6.5, "DD-r²SCAN": 8.47, "HISS": 7.34, "r²SCAN": 5.67}, "doubts_on_the_cross_section": "In HSE06 the capture releases over three times its relaxation energy, where one vibration gives far too little, and other routes usually take over. An attractive centre often captures much faster through its hydrogen-like states.", "direct_multiphonon_cross_section_at_300_K_cm²": {"HSE06": "under 1e-24", "DD-r²SCAN": "under 1e-24", "HISS": "under 1e-24", "r²SCAN": "under 1e-24"}, "in_HSE06": {"coupling_eV_per_u½Å": 0.019, "coupling_taken_at": "N_O–N_O(-1)", "Sommerfeld_factor_at_300_K": 130.0}}, "agreement_between_methods": {"the_level_lies": {"in the gap's upper half": "HSE06, DD-r²SCAN, HISS and r²SCAN"}, "the_lower_barrier_on_the_curves_is": {"the electron's": "HSE06, DD-r²SCAN, HISS and r²SCAN"}, "the_electron's_capture_is": {"inverted": "HSE06, DD-r²SCAN, HISS and r²SCAN"}, "the_hole's_capture_is": {"inverted": "HSE06, DD-r²SCAN, HISS and r²SCAN"}, "range_of_λ_among_the_hybrids_as_percent_of_its_mean": 11}, "atoms_in_HSE06": {"orbital_that_takes_the_carrier": "By Löwdin's projections at x = 0.5 and one k-point, which can make like atoms differ, it has 52% on N2 (mostly p) and 34% on N1 (mostly p), and 0% on the half of the atoms that is furthest from the defect.", "bonds_and_near_distances_that_change_most_Å_from_-1_to_-2": ["N1–N2 2.68 → 2.88", "Si3–N2 1.666 → 1.600", "Si2–O4 1.649 → 1.699", "Si2–O2 1.646 → 1.691", "Si3–O3 1.630 → 1.664", "Si2–N2 1.674 → 1.643", "Si3–O1 1.634 → 1.664"], "columns": "atom | place at x = 0, in Å from the defect's middle | move to x = 1, in Å | moments at x = 0 and 1, in μB | Bader charges likewise", "nearest_atoms": ["N1 | 0.96 0.27 0.89 | 0.11 0.18 0.12 | 0.32 0.00 | -2.09 -2.33", "N2 | -0.96 -0.27 -0.89 | -0.01 -0.05 0.02 | 0.52 0.00 | -1.87 -2.33", "Si1 | 1.55 -1.14 1.47 | 0.02 0.12 0.00 | 0.03 0.00 | 3.31 3.28", "Si2 | 0.09 0.91 -0.33 | -0.01 -0.12 0.07 | 0.03 0.00 | 3.27 3.25", "Si3 | -0.86 -1.43 -2.08 | -0.03 0.05 0.01 | 0.05 0.00 | 3.30 3.28", "O1 | -1.83 -1.00 -3.32 | 0.01 -0.02 -0.08 | 0.02 0.00 | -1.67 -1.68", "O2 | -0.79 2.21 0.18 | -0.03 -0.05 -0.01 | 0.00 0.00 | -1.68 -1.68", "O3 | -1.36 -2.87 -1.52 | -0.08 -0.01 -0.11 | 0.01 0.00 | -1.68 -1.68", "O4 | 1.02 1.49 -1.56 | 0.01 -0.05 0.04 | 0.00 0.00 | -1.68 -1.69"]}, "curves_in_HSE06": {"columns": "x | Q in u½Å | the cell's energy in eV above its own minimum, of N_O–N_O(-1) | of N_O–N_O(-2). Brackets mark a point that the curve leaves out, as one charge's electrons are changing their state there or before it, and a dash one that wasn't obtained.", "points": ["-1.79 | -4.06 | 2.601 | (6.362)", "-1.32 | -3.00 | 1.405 | 4.512", "-0.88 | -1.98 | 0.606 | 2.965", "-0.43 | -0.97 | 0.143 | 1.734", "0.00 | 0.00 | 0.000 | 0.858", "0.25 | 0.57 | 0.048 | 0.486", "0.50 | 1.13 | 0.191 | 0.218", "0.75 | 1.70 | 0.427 | 0.055", "1.00 | 2.27 | 0.753 | 0.000", "1.40 | 3.17 | 1.447 | 0.144", "1.81 | 4.11 | (2.361) | 0.605", "2.23 | 5.06 | – | 1.402", "2.67 | 6.06 | – | 2.596"]}, "host_crystal": {"primitive_cell_Å": ["4.9192 0.0000 0.0000", "-2.4596 4.2602 0.0000", "0.0000 0.0000 5.4160"], "supercell_matrix": [[-2, 1, 0], [-2, -3, 0], [2, 1, 2]], "nearest_image_Å": 13, "means_over_directions_in_r²SCAN": {"optical_permittivity": 2.4, "static_permittivity": 4.5, "mean_longitudinal_optical_phonon_meV": 124}, "masses_of_one_band_and_valley_in_HSE06": {"electron": {"density_of_states": 0.49, "harmonic_mean": 0.49}, "hole": {"density_of_states": 4.2, "harmonic_mean": 3.0}}}, "notes_on_the_results": {"notes_with_values_in_HSE06_unless_they_name_another_method": ["This N_O–N_O(-2) lies 0.44 eV above the lowest that was found at that charge, and so is metastable. The level between the two charges' lowest states is at 4.87 eV from the valence band's edge.", "In the search for starts this pair at -2 lay above its separated parts at every Fermi level, so there it isn't bound, and would last only while they can't move.", "A level that involves a strongly relaxed state can depend on the cell. "]}, "run_times": ["HSE06 relaxation and search for lower electronic states in our DFT code, 4 runs (144 atoms): 18 to 31 s each on one H100.", "HSE06 in our DFT code: both charges' relaxations, the points of both curves, and the searches for lower electronic states (144 atoms): 127 s on one H100.", "HSE06 relaxation of the perfect supercell, and band edges in the primitive cell, in our DFT code (144 atoms): 15 s on one H200.", "HSE06 electron–phonon couplings with the band edges in our DFT code (144 atoms): 104 s on one H100.", "DD-r²SCAN in our DFT code: both charges' relaxations, the points of both curves, and the searches for lower electronic states (144 atoms): 220 s on one H100.", "DD-r²SCAN relaxation of the perfect supercell, and band edges in the primitive cell, in our DFT code (144 atoms): 14 s on one H200.", "HISS in our DFT code: both charges' relaxations, the points of both curves, and the searches for lower electronic states (144 atoms): 246 s on one H100.", "HISS relaxation of the perfect supercell, and band edges in the primitive cell, in our DFT code (144 atoms): 24 s on one H200.", "r²SCAN in our DFT code: both charges' relaxations, the points of both curves, and the searches for lower electronic states (144 atoms): 526 s on 32 vCPUs (Intel Xeon 6975P-C).", "r²SCAN relaxation of the perfect supercell, and band edges in the primitive cell, in our DFT code (144 atoms): 10 s on 32 vCPUs (AMD EPYC)."]}